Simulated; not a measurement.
{"formula": "Sr2TiO3F2", "space_group": "P4/nmm", "property": "point defect", "of": {"defect": "La on Sr's site", "site": ["Sr", "2c", 0.25, 0.25, 0.3966]}, "method": {"name": "r²SCAN supercell at one k-point, searched from several starting structures in PBEsol, corrected for its size, and set against HSE06's band edges", "program": "VASP 6.6.1, with our DFT code for the band edges and the permittivity, and pydefect 0.10.1 for the correction"}, "notes": ["Charges from +1 to −1 were calculated, in a supercell of 128 atoms whose images lie 10.7 Å apart. There, at one mean-value k-point, away from Γ, VASP relaxed eleven defect structures with PBEsol, and then, with r²SCAN, the best at each charge that the defect held. A relaxation stops, often at its first step in the second functional, once it is predicted to gain under 4 meV more in the first or 8 meV in the second, and that gain is counted. One that runs out of steps may have up to 50 meV left. The size correction (after Kumagai and Oba) uses a static permittivity of 10 to 22 by axis. Of two sites it is on the one that is lowest at a charge of +1, by 0.06 eV in PBEsol. Its other charges were started only there, and on another site its levels may differ.", "Only the nearest neighbours are listed, so longer bonds may be left out. In such a compound of Ti, HSE06's gap may be too wide as well as too narrow, and the levels' depths err with it. The edges' error also passes into the formation energies of charged states, and of those with a shallow or localised carrier.", "The remaining notes are on the crystal's structure and ground state.", "The gap in r²SCAN is typically 20 to 30% too narrow, by our tests."], "caution": "Some of these results are doubtful; see the notes after them.", "values": {"host_band_gap_eV": 3.96, "stable_charges": [1, 0], "further_charges_may_be_stable": true, "transition_levels": [{"charges": "+1/0", "above_valence_band_eV": null, "below_conduction_band_eV": null}], "formation_energy_with_fermi_level_at_valence_band_top_eV": {"+1": -2.61, "0": null}, "formation_energy_with_fermi_level_in_mid_gap_eV": -0.63, "growth_for_these_energies": {"favours_the_defect": "most", "chemical_potentials_from_elements_at_0_K_eV": {"La": -1.88, "Sr": -0.81}, "in_equilibrium_with": ["the phases into which the crystal would decompose, in its place", "solid SrTiO₃ from the Materials Project", "solid Sr₉LaTi₁₀O₃₀ from the Materials Project"]}, "unpaired_electrons": {"+1": 0, "0": 1}}, "structure": {"origin_choice": 2, "cell": {"a": 3.778, "c": 15.694}, "sites": [["Sr", "2c", 0.25, 0.25, 0.0967], ["Sr", "2c", 0.25, 0.25, 0.3966], ["Ti", "2c", 0.25, 0.25, 0.7372], ["O", "2c", 0.25, 0.25, 0.8484], ["O", "4f", 0.75, 0.25, 0.2948], ["F", "2a", 0.75, 0.25, 0], ["F", "2c", 0.25, 0.25, 0.5566]], "relaxed_in": "r²SCAN", "starting_structure": "a calculated one from the Materials Cloud three-dimensional crystals database, as copied in the data set Massive Atomic Diversity"}, "ground_state": {"method": "r²SCAN", "program": "our DFT code", "energy_above_hull_meV_per_atom": 75, "magnetic_order": "none"}, "notes_on_the_results": {"notes": ["Aligned by the mean electrostatic potential, HSE06's valence-band top lies 0.73 eV below r²SCAN's, and its conduction-band bottom 0.52 eV above r²SCAN's, whose gap is 2.70 eV with the supercell's settings. Unless it is said below, a deep level stays put while those edges move, so its depth changes by that edge's shift.", "It isn't known whether the defect can turn negative.", "At a charge of +1, it has 4 O at 2.37 Å and 5 F at 2.48 to 2.71 Å, where Sr had 4 O at 2.47 Å and 5 F at 2.51 to 2.77 Å. At a charge of 0 the defect has the localised electron. 40% of its orbital is on one Ti, with 50% in all on six more Ti, up to 5.3 Å away. The first Ti's 5 bonds to O, of 1.75 to 1.99 Å, lengthen by 0.03 Å.", "These energies put the crystal 75 meV per atom above its competing phases of other formulas, so it is taken as level with them, which narrows the chemical potentials' range or fixes them.", "The following capture's numbers are only for information, and aren't settled, since the energy of one of its two charges isn't. At a charge of 0 the defect can capture a hole from the valence-band top, which frees 3.38 eV. The atoms then move, by 1.3 amu^½ Å in mass-weighted distance, and give 0.63 eV to phonons, so the emission peaks at 2.75 eV. Of that relaxation, 0.33 eV is the correction for the cell's size, mostly for the ions' polarisation beyond it. The motion and its forces are only those within the cell. By the forces that set off that motion, the phonons' mean energy is 74 meV, and so the Huang–Rhys factor is 8.5. That makes the band 0.51 eV wide at half its height in the cold, and 0.54 eV at 300 K. The two states' parabolas cross 3.0 eV up, which is the classical barrier to capture without light. Any error in HSE06's gap passes into these energies.", "Where La has a partly filled d or f shell, its levels are less sure, since r²SCAN misplaces such a shell. At a charge of −1 the extra electrons spread widely from each of the search's usual starting structures that settled in PBEsol, whose conduction band lies too low. So four distorted starting structures were relaxed again at a k-point where that band lies 0.53 eV higher. None gave a settled structure with those electrons localised in the gap. A DX centre isn't ruled out.", "At a charge of 0 the electron is loosely trapped. In our tests such ones came out up to 1.1 eV deeper than in HSE06, so that charge's energy and levels aren't settled.", "These numbers aren't settled, and are only for information. With the Fermi level at the valence-band top, the formation energy came out at 0.78 eV at a charge of 0. A localised carrier's energy is from an orbital of the distorted cell without it, and moves with its band edge from r²SCAN to HSE06. Counted from the valence-band top, the runs put the level (+1/0) at 3.38 eV.", "F₂ and O₂ are taken as no richer than at 1000 K and 1 bar, and all else is at 0 K. With the Fermi level less than 2.61 eV above the valence-band top its energy is below zero, so it would form until it had pushed the Fermi level back. No growth is in equilibrium with so unstable a crystal. Its own atoms' chemical potentials are on average 0.07 eV higher than those that are used, and one element's may be many times that, which would shift the formation energies, but not the levels."], "on_the_method": {"known_error": "Twenty donors' levels were 0.15 eV from measured ones on average, but the seven deeper than 0.1 eV were 0.4 off and the worst 1.4; formation energies were 0.5 eV off for Schottky and Frenkel pairs, nearly all in halides, and a like calculation of neutral oxygen vacancies was 0.8 eV off."}}, "run_times": {"this_property": ["Our DFT code, r²SCAN single point (16 atoms, 36 k-points): 7 s on 4 vCPUs (AMD EPYC).", "Our DFT code, HSE06 single point with band energies (16 atoms, 36 k-points, bands at 2 k-points): 45 s on 16 vCPUs (AMD EPYC).", "Our DFT code, r²SCAN single point with band energies (16 atoms, 98 k-points, bands at 4 k-points): 12 s on 4 vCPUs (AMD EPYC).", "Our DFT code, r²SCAN DFPT Γ-point phonons, permittivity and Born charges with their ground state (16 atoms, 36 k-points, further k-points of its own for the field's response): 26 s on 16 vCPUs (AMD EPYC).", "pydefect, finite-size charge corrections, 14 runs: 2 to 4 s each on 4 vCPUs, summing to 37 s.", "Its runs, timed or not, include those on the perfect crystal, and any on an element, but not those behind its hull of competing phases."]}}